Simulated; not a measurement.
{"material": "amorphous Si₀.₇Y₀.₃O₁.₈₅ on GaAs", "family": "amorphous insulators on silicon, germanium and other cubic channels", "design": {"channel": "GaAs", "host": "Si", "guest": "Y", "share": 0.3, "nitrogen": 0}, "what": "one periodic stack of amorphous Si₀.₇Y₀.₃O₁.₈₅ and GaAs(001), with two interfaces", "formula": "Ga48Y14As40O99Si33", "method": "A stack is periodic, with two abrupt interfaces on GaAs(001), and has no native oxide, interlayer, hydrogen or fixed charge. Both of the channel's faces end in Ga. The insulator has just enough extra anions to take the electrons of the faces' cut bonds. The insulator was melted and quenched between the faces by the learned potential PET-MAD, with every mass set to 25 u, under restraints that keep the channel whole, its back bonds free of anions, the anions apart and the film unpolarised. Then r²SCAN relaxed it for up to about eight steps at one k-point, with the channel's inner planes held, and lined up the two sides by the potentials at their atoms. The insulator's edges are medians over 6 cells of the glass alone, which PET-MAD quenched and r²SCAN relaxed. They are from PBE0 with 1/ε∞ of exact exchange, in one snapshot of PET-MAD's zero-point and 300 K vibrations. The channel's edges are HSE06's at r²SCAN's lattice, with the valence edge raised as spin–orbit coupling raises r²SCAN's. The code is our DFT code, but for the channel's lattice and spin–orbit shift and the glass's ε∞, which are VASP's.", "check_against_measurements": {"summary": "This method failed its check, against internal photoemission from one group on 12 channels and photoemission from seven groups on silicon. Between channels, a change in the insulator's conduction edge over the channel's valence edge was 0.68 eV off (root mean square), where 0.5 was allowed and predicting no change gives 0.70. A change of insulator was 0.69 eV off for electrons, against 0.64, and 0.87 for holes, against 0.92. Without silica, both were about twice as far off as predicting no change. Against internal photoemission, the conduction edges of insulators other than silica lay 0.5 eV too low on silicon, on average, and 0.5 eV too high on germanium. Barriers for holes were 0.7 eV too high on average, and Al₂O₃'s and HfO₂'s on silicon 0.9 to 2.3 eV too high. Nine of the alloy channels weren't compared, SiGe among them. The channel's gap, which the barrier for electrons subtracts, is unchecked, as are the density, the permittivity and the bonds.", "properties": {}}, "caveats": ["The potential feels no long-range field, and it sets where the ions near the interface end up, and so the interface's dipole. Melting eight pairs again in r²SCAN moved their mean barriers by up to 0.7 eV, and the standard errors leave that out.", "A stack has a gap if r²SCAN gives it over 0.3 eV at its one k-point. The others are averaged in, and the mean is unsound if they are the majority.", "By our own rule, a cell is partly crystallised if its cations' strongest Bragg peak is over half a perfect crystal's. Glassy ones have 0.15 to 0.4 of it, and some lie between.", "The hybrid's gaps of these glasses can miss those of real films by about 2 eV either way. Silica's is 9.9 eV against a measured 8.9 (Afanas'ev and Stesmans, 2000)."], "this_stack": {"electron_barrier_ev": 2.961, "hole_barrier_ev": 3.618, "r2scan_gap_at_one_k_point_ev": 1.787}, "mean_of_all_stacks": {"electron_barrier_ev": 2.963, "hole_barrier_ev": 3.616, "percent_with_a_gap": 100.0}, "partly_crystallised": false, "strongest_bragg_peak_of_the_cations": 0.142, "mean_atom_of_the_channel_faces": {"bonds_to_insulator_anions": 2.0, "bonds_to_insulator_cations": 0.125, "bonds_along_the_face": 0.0, "share_with_under_four_bonds": 0.0}, "largest_force_left_ev_angstrom": 0.073, "quench_ps": 13.8, "structure_from_learned_potential": {"lattice_angstrom": [[11.336, 0.0, 0.0], [0.0, 11.336, 0.0], [0.0, 0.0, 32.698]], "sites_fractional": [["Ga", 0.0237, 0.0088, 0.4294], ["Ga", 0.2259, 0.2233, 0.4299], ["Ga", 0.9787, 0.4739, 0.4464], ["Ga", 0.271, 0.7929, 0.4261], ["Ga", 0.4857, 0.0038, 0.4358], ["Ga", 0.7539, 0.2749, 0.4391], ["Ga", 0.5152, 0.5325, 0.4342], ["Ga", 0.7371, 0.7375, 0.4382], ["As", 0.1153, 0.3764, 0.3949], ["As", 0.3813, 0.1341, 0.3877], ["As", 0.1282, 0.8836, 0.3825], ["As", 0.3776, 0.6357, 0.3904], ["As", 0.6262, 0.3855, 0.3913], ["As", 0.8719, 0.1313, 0.396], ["As", 0.6256, 0.8799, 0.395], ["As", 0.8843, 0.6261, 0.3978], ["Ga", 0.9973, 0.2512, 0.3485], ["Ga", 0.2587, 0.0079, 0.3441], ["Ga", 0.9991, 0.7477, 0.3475], ["Ga", 0.2495, 0.5011, 0.3492], ["Ga", 0.507, 0.2592, 0.3465], ["Ga", 0.7512, 0.0036, 0.3497], ["Ga", 0.5044, 0.7551, 0.347], ["Ga", 0.757, 0.5053, 0.3492], ["As", 0.125, 0.125, 0.3034], ["As", 0.375, 0.375, 0.3034], ["As", 0.125, 0.625, 0.3034], ["As", 0.375, 0.875, 0.3034], ["As", 0.625, 0.125, 0.3034], ["As", 0.875, 0.375, 0.3034], ["As", 0.625, 0.625, 0.3034], ["As", 0.875, 0.875, 0.3034], ["Ga", 0.0, 0.0, 0.26], ["Ga", 0.25, 0.25, 0.26], ["Ga", 0.0, 0.5, 0.26], ["Ga", 0.25, 0.75, 0.26], ["Ga", 0.5, 0.0, 0.26], ["Ga", 0.75, 0.25, 0.26], ["Ga", 0.5, 0.5, 0.26], ["Ga", 0.75, 0.75, 0.26], ["As", 0.125, 0.375, 0.2167], ["As", 0.375, 0.125, 0.2167], ["As", 0.125, 0.875, 0.2167], ["As", 0.375, 0.625, 0.2167], ["As", 0.625, 0.375, 0.2167], ["As", 0.875, 0.125, 0.2167], ["As", 0.625, 0.875, 0.2167], ["As", 0.875, 0.625, 0.2167], ["Ga", 0.0, 0.25, 0.1734], ["Ga", 0.25, 0.0, 0.1734], ["Ga", 0.0, 0.75, 0.1734], ["Ga", 0.25, 0.5, 0.1734], ["Ga", 0.5, 0.25, 0.1734], ["Ga", 0.75, 0.0, 0.1734], ["Ga", 0.5, 0.75, 0.1734], ["Ga", 0.75, 0.5, 0.1734], ["As", 0.125, 0.125, 0.13], ["As", 0.375, 0.375, 0.13], ["As", 0.125, 0.625, 0.13], ["As", 0.375, 0.875, 0.13], ["As", 0.625, 0.125, 0.13], ["As", 0.875, 0.375, 0.13], ["As", 0.625, 0.625, 0.13], ["As", 0.875, 0.875, 0.13], ["Ga", 0.0067, 0.9966, 0.0895], ["Ga", 0.2572, 0.2458, 0.0869], ["Ga", 0.9988, 0.5075, 0.0877], ["Ga", 0.2544, 0.7436, 0.0863], ["Ga", 0.4993, 0.0001, 0.0861], ["Ga", 0.7491, 0.2521, 0.0881], ["Ga", 0.4995, 0.4994, 0.0842], ["Ga", 0.7488, 0.747, 0.0874], ["As", 0.1388, 0.3885, 0.0513], ["As", 0.3821, 0.1246, 0.0388], ["As", 0.13, 0.8744, 0.0455], ["As", 0.3748, 0.6238, 0.0382], ["As", 0.6261, 0.3684, 0.0412], ["As", 0.8832, 0.1252, 0.0505], ["As", 0.6274, 0.8724, 0.0446], ["As", 0.8747, 0.6328, 0.0412], ["Ga", 0.0066, 0.2653, 0.0158], ["Ga", 0.2641, 0.9804, 0.9997], ["Ga", 0.9703, 0.7961, 0.0036], ["Ga", 0.2474, 0.4878, 0.9966], ["Ga", 0.5496, 0.2075, 0.9962], ["Ga", 0.7645, 0.0, 0.0081], ["Ga", 0.4892, 0.7689, 0.9991], ["Ga", 0.7717, 0.4805, 0.0025], ["O", 0.6259, 0.6894, 0.7355], ["O", 0.3467, 0.401, 0.9651], ["O", 0.767, 0.4719, 0.9463], ["Si", 0.8092, 0.8781, 0.8462], ["Si", 0.953, 0.446, 0.5844], ["O", 0.4696, 0.2774, 0.5302], ["O", 0.4867, 0.4503, 0.6994], ["O", 0.3372, 0.345, 0.6491], ["O", 0.6166, 0.129, 0.5605], ["Y", 0.9358, 0.9827, 0.6628], ["O", 0.4631, 0.43, 0.473], ["O", 0.6686, 0.2435, 0.4891], ["O", 0.1061, 0.8916, 0.6897], ["O", 0.3816, 0.8944, 0.9717], ["O", 0.4102, 0.6867, 0.7487], ["O", 0.4288, 0.074, 0.6546], ["O", 0.834, 0.9645, 0.8865], ["Si", 0.2398, 0.79, 0.8765], ["Si", 0.9653, 0.2195, 0.6253], ["O", 0.5224, 0.8886, 0.7691], ["Si", 0.2855, 0.374, 0.8502], ["Y", 0.2687, 0.1905, 0.6721], ["O", 0.6153, 0.5567, 0.5647], ["O", 0.732, 0.3307, 0.8317], ["O", 0.8531, 0.0496, 0.7307], ["O", 0.6964, 0.1626, 0.7753], ["Si", 0.8585, 0.6768, 0.5551], ["O", 0.5318, 0.9779, 0.9082], ["Y", 0.1252, 0.8206, 0.5741], ["Si", 0.3886, 0.3095, 0.9307], ["Y", 0.5281, 0.505, 0.7547], ["Y", 0.0035, 0.9446, 0.9188], ["O", 0.6709, 0.8635, 0.8414], ["Y", 0.6021, 0.7161, 0.5234], ["O", 0.8652, 0.5122, 0.8469], ["Y", 0.6826, 0.1035, 0.91], ["Y", 0.5145, 0.9608, 0.8342], ["O", 0.3894, 0.3653, 0.8844], ["O", 0.9531, 0.2883, 0.8451], ["O", 0.2899, 0.8545, 0.5363], ["O", 0.8208, 0.8266, 0.6538], ["O", 0.0637, 0.61, 0.8285], ["O", 0.6278, 0.6277, 0.4606], ["Si", 0.9118, 0.9428, 0.7601], ["Y", 0.4681, 0.0417, 0.7236], ["Si", 0.1602, 0.5067, 0.5284], ["O", 0.2353, 0.8386, 0.7548], ["Si", 0.5678, 0.1736, 0.5174], ["O", 0.9149, 0.5889, 0.5888], ["O", 0.4299, 0.0916, 0.7929], ["O", 0.8888, 0.8232, 0.7358], ["O", 0.7588, 0.8308, 0.4884], ["Si", 0.7154, 0.8085, 0.6212], ["O", 0.9944, 0.6142, 0.9037], ["O", 0.7592, 0.7691, 0.5752], ["Si", 0.3778, 0.3504, 0.5007], ["Si", 0.1992, 0.6119, 0.8147], ["O", 0.5163, 0.2528, 0.9427], ["O", 0.8664, 0.5145, 0.7079], ["O", 0.992, 0.9556, 0.6005], ["Y", 0.2744, 0.0312, 0.5003], ["O", 0.4802, 0.8504, 0.6947], ["O", 0.0867, 0.4536, 0.5666], ["O", 0.8824, 0.9191, 0.9796], ["O", 0.1618, 0.355, 0.8733], ["O", 0.3804, 0.2337, 0.7343], ["O", 0.0515, 0.9825, 0.7596], ["O", 0.6972, 0.4474, 0.7571], ["O", 0.5283, 0.7596, 0.9446], ["Si", 0.8544, 0.3587, 0.9418], ["Si", 0.64, 0.2364, 0.813], ["O", 0.2615, 0.7309, 0.8319], ["O", 0.658, 0.0922, 0.9795], ["O", 0.5692, 0.3187, 0.6371], ["O", 0.2575, 0.0439, 0.7206], ["O", 0.6457, 0.109, 0.6999], ["Si", 0.0992, 0.6527, 0.9344], ["O", 0.7939, 0.6118, 0.5183], ["O", 0.8516, 0.3866, 0.5577], ["O", 0.8895, 0.3557, 0.9918], ["Si", 0.0378, 0.2943, 0.8839], ["O", 0.8445, 0.1476, 0.6394], ["O", 0.2103, 0.732, 0.4722], ["O", 0.6558, 0.6809, 0.6385], ["O", 0.1171, 0.2343, 0.9774], ["O", 0.1205, 0.0127, 0.541], ["O", 0.6368, 0.9265, 0.6211], ["O", 0.8818, 0.7519, 0.8525], ["Si", 0.2947, 0.7275, 0.5118], ["O", 0.204, 0.6094, 0.7653], ["O", 0.2551, 0.8568, 0.6285], ["O", 0.4255, 0.6843, 0.5042], ["Si", 0.1677, 0.7873, 0.6597], ["Y", 0.7955, 0.6854, 0.7018], ["Si", 0.5566, 0.6182, 0.6047], ["Si", 0.8634, 0.3842, 0.8241], ["O", 0.9504, 0.7766, 0.5351], ["O", 0.2833, 0.5046, 0.8301], ["O", 0.52, 0.3079, 0.7963], ["O", 0.0475, 0.7762, 0.9538], ["O", 0.9799, 0.3766, 0.9186], ["O", 0.5012, 0.7412, 0.5871], ["O", 0.8442, 0.3929, 0.4643], ["O", 0.8107, 0.2787, 0.7166], ["Y", 0.4445, 0.8906, 0.6301], ["Si", 0.4556, 0.8726, 0.9272], ["O", 0.2401, 0.7006, 0.6907], ["O", 0.132, 0.879, 0.878], ["O", 0.3547, 0.9169, 0.4519], ["O", 0.127, 0.5624, 0.9703], ["O", 0.2814, 0.4314, 0.5241], ["Y", 0.6337, 0.1481, 0.6277], ["Si", 0.9942, 0.0455, 0.5612], ["O", 0.9869, 0.1797, 0.577], ["O", 0.8673, 0.9454, 0.8067], ["O", 0.0694, 0.7328, 0.6318], ["O", 0.2069, 0.6422, 0.5422], ["O", 0.3025, 0.2421, 0.4799], ["O", 0.9073, 0.3934, 0.7776], ["Si", 0.4656, 0.4056, 0.6528], ["Si", 0.7505, 0.1548, 0.7291], ["Si", 0.2701, 0.7087, 0.7386], ["O", 0.8869, 0.002, 0.5306], ["O", 0.1667, 0.0198, 0.9549], ["Si", 0.9474, 0.625, 0.8572], ["O", 0.2975, 0.1964, 0.9277], ["O", 0.3692, 0.8504, 0.8868], ["O", 0.0706, 0.1605, 0.9026], ["O", 0.4974, 0.0712, 0.4899], ["Si", 0.1648, 0.9456, 0.7327], ["O", 0.2993, 0.2805, 0.8133], ["Si", 0.8213, 0.4114, 0.7371], ["Si", 0.8884, 0.8809, 0.5033], ["Y", 0.7177, 0.4318, 0.5195], ["O", 0.8024, 0.2371, 0.9261], ["Si", 0.3997, 0.2276, 0.7828], ["O", 0.0697, 0.1626, 0.6543], ["Si", 0.1674, 0.1579, 0.9411], ["O", 0.609, 0.139, 0.848], ["O", 0.1444, 0.0951, 0.4534], ["O", 0.2199, 0.6831, 0.9095], ["Si", 0.5184, 0.7822, 0.7364], ["O", 0.9631, 0.3639, 0.6258], ["O", 0.0759, 0.5087, 0.489], ["O", 0.9721, 0.8963, 0.4649], ["O", 0.4674, 0.5334, 0.6278]]}, "structure_after_r2scan": {"lattice_angstrom": [[11.336, 0.0, 0.0], [0.0, 11.336, 0.0], [0.0, 0.0, 32.698]], "sites_fractional": [["Ga", 0.0147, 0.9978, 0.4278], ["Ga", 0.2192, 0.2117, 0.4302], ["Ga", 0.9757, 0.4658, 0.4448], ["Ga", 0.2661, 0.7846, 0.4246], ["Ga", 0.4801, 0.9971, 0.4337], ["Ga", 0.753, 0.2662, 0.436], ["Ga", 0.5047, 0.5228, 0.4315], ["Ga", 0.7286, 0.7244, 0.4362], ["As", 0.1144, 0.3694, 0.3947], ["As", 0.377, 0.1305, 0.3872], ["As", 0.1245, 0.8776, 0.3813], ["As", 0.3736, 0.6326, 0.3882], ["As", 0.624, 0.3803, 0.3901], ["As", 0.8697, 0.1254, 0.3942], ["As", 0.6224, 0.8741, 0.3942], ["As", 0.8812, 0.6202, 0.397], ["Ga", 0.996, 0.2481, 0.348], ["Ga", 0.2552, 0.0044, 0.3441], ["Ga", 0.9947, 0.7433, 0.347], ["Ga", 0.2461, 0.4967, 0.349], ["Ga", 0.5039, 0.256, 0.3463], ["Ga", 0.7481, 0.9991, 0.3489], ["Ga", 0.5021, 0.7531, 0.3463], ["Ga", 0.7547, 0.502, 0.3488], ["As", 0.125, 0.125, 0.3034], ["As", 0.375, 0.375, 0.3034], ["As", 0.125, 0.625, 0.3034], ["As", 0.375, 0.875, 0.3034], ["As", 0.625, 0.125, 0.3034], ["As", 0.875, 0.375, 0.3034], ["As", 0.625, 0.625, 0.3034], ["As", 0.875, 0.875, 0.3034], ["Ga", 0.0, 0.0, 0.26], ["Ga", 0.25, 0.25, 0.26], ["Ga", 0.0, 0.5, 0.26], ["Ga", 0.25, 0.75, 0.26], ["Ga", 0.5, 0.0, 0.26], ["Ga", 0.75, 0.25, 0.26], ["Ga", 0.5, 0.5, 0.26], ["Ga", 0.75, 0.75, 0.26], ["As", 0.125, 0.375, 0.2167], ["As", 0.375, 0.125, 0.2167], ["As", 0.125, 0.875, 0.2167], ["As", 0.375, 0.625, 0.2167], ["As", 0.625, 0.375, 0.2167], ["As", 0.875, 0.125, 0.2167], ["As", 0.625, 0.875, 0.2167], ["As", 0.875, 0.625, 0.2167], ["Ga", 0.0, 0.25, 0.1734], ["Ga", 0.25, 0.0, 0.1734], ["Ga", 0.0, 0.75, 0.1734], ["Ga", 0.25, 0.5, 0.1734], ["Ga", 0.5, 0.25, 0.1734], ["Ga", 0.75, 0.0, 0.1734], ["Ga", 0.5, 0.75, 0.1734], ["Ga", 0.75, 0.5, 0.1734], ["As", 0.125, 0.125, 0.13], ["As", 0.375, 0.375, 0.13], ["As", 0.125, 0.625, 0.13], ["As", 0.375, 0.875, 0.13], ["As", 0.625, 0.125, 0.13], ["As", 0.875, 0.375, 0.13], ["As", 0.625, 0.625, 0.13], ["As", 0.875, 0.875, 0.13], ["Ga", 0.0051, 0.9977, 0.0889], ["Ga", 0.2562, 0.2462, 0.0864], ["Ga", 0.9981, 0.5078, 0.0876], ["Ga", 0.2534, 0.7429, 0.0854], ["Ga", 0.4973, 0.0005, 0.0853], ["Ga", 0.7477, 0.2523, 0.0872], ["Ga", 0.4979, 0.4994, 0.0833], ["Ga", 0.7466, 0.7482, 0.0868], ["As", 0.1344, 0.3859, 0.0499], ["As", 0.3774, 0.1228, 0.0371], ["As", 0.1254, 0.8718, 0.0445], ["As", 0.3693, 0.6196, 0.0357], ["As", 0.6221, 0.3661, 0.0391], ["As", 0.8789, 0.1228, 0.0487], ["As", 0.6214, 0.87, 0.0428], ["As", 0.8724, 0.631, 0.0407], ["Ga", 0.9996, 0.2648, 0.014], ["Ga", 0.2564, 0.9779, 0.9983], ["Ga", 0.9651, 0.7934, 0.0024], ["Ga", 0.2405, 0.4792, 0.9935], ["Ga", 0.5434, 0.2044, 0.9936], ["Ga", 0.7582, 0.9974, 0.0062], ["Ga", 0.4823, 0.7669, 0.9965], ["Ga", 0.769, 0.4802, 0.0014], ["O", 0.6197, 0.6862, 0.7319], ["O", 0.3353, 0.3921, 0.9602], ["O", 0.7659, 0.4798, 0.9448], ["Si", 0.7996, 0.8745, 0.8439], ["Si", 0.9493, 0.4268, 0.5817], ["O", 0.4776, 0.2801, 0.523], ["O", 0.4816, 0.4311, 0.6959], ["O", 0.3327, 0.3239, 0.6442], ["O", 0.607, 0.1197, 0.5575], ["Y", 0.9237, 0.9575, 0.6609], ["O", 0.4244, 0.4104, 0.4597], ["O", 0.6706, 0.2282, 0.4854], ["O", 0.0973, 0.8679, 0.6862], ["O", 0.3737, 0.8948, 0.969], ["O", 0.4043, 0.6699, 0.7441], ["O", 0.426, 0.0579, 0.6492], ["O", 0.8225, 0.9615, 0.8836], ["Si", 0.2299, 0.7845, 0.8751], ["Si", 0.9568, 0.1983, 0.6231], ["O", 0.5048, 0.8787, 0.7658], ["Si", 0.2699, 0.3605, 0.8464], ["Y", 0.2588, 0.1734, 0.6678], ["O", 0.6059, 0.5367, 0.5607], ["O", 0.7147, 0.3366, 0.8227], ["O", 0.8464, 0.0377, 0.7281], ["O", 0.6917, 0.1522, 0.7725], ["Si", 0.8523, 0.6582, 0.5524], ["O", 0.5213, 0.9753, 0.904], ["Y", 0.1193, 0.8008, 0.5717], ["Si", 0.3748, 0.2955, 0.9272], ["Y", 0.5353, 0.4984, 0.7484], ["Y", 0.9904, 0.9356, 0.9173], ["O", 0.6621, 0.8635, 0.8358], ["Y", 0.595, 0.699, 0.5209], ["O", 0.8556, 0.5057, 0.8436], ["Y", 0.6683, 0.1058, 0.9077], ["Y", 0.5038, 0.9574, 0.8309], ["O", 0.3743, 0.3448, 0.8799], ["O", 0.9286, 0.275, 0.8438], ["O", 0.2891, 0.8398, 0.5354], ["O", 0.814, 0.796, 0.6533], ["O", 0.0463, 0.6135, 0.823], ["O", 0.6201, 0.6134, 0.4577], ["Si", 0.9071, 0.9318, 0.7576], ["Y", 0.46, 0.0294, 0.7191], ["Si", 0.1571, 0.4917, 0.5272], ["O", 0.2264, 0.8191, 0.7511], ["Si", 0.5655, 0.1646, 0.5136], ["O", 0.909, 0.5688, 0.5854], ["O", 0.4235, 0.0884, 0.7882], ["O", 0.8831, 0.8116, 0.7335], ["O", 0.7481, 0.8142, 0.4867], ["Si", 0.7091, 0.7823, 0.6203], ["O", 0.9905, 0.6059, 0.8998], ["O", 0.7541, 0.7484, 0.5736], ["Si", 0.3688, 0.3374, 0.4968], ["Si", 0.1851, 0.6051, 0.8139], ["O", 0.5035, 0.2401, 0.9392], ["O", 0.9015, 0.4967, 0.7021], ["O", 0.9817, 0.9332, 0.5985], ["Y", 0.2648, 0.0146, 0.4983], ["O", 0.4701, 0.8379, 0.691], ["O", 0.084, 0.4361, 0.565], ["O", 0.8751, 0.914, 0.9777], ["O", 0.146, 0.3238, 0.8662], ["O", 0.367, 0.2184, 0.7279], ["O", 0.047, 0.9702, 0.7546], ["O", 0.7161, 0.4761, 0.7424], ["O", 0.5209, 0.7595, 0.9418], ["Si", 0.8449, 0.3612, 0.9391], ["Si", 0.63, 0.2303, 0.808], ["O", 0.2497, 0.7238, 0.8304], ["O", 0.6535, 0.0905, 0.9767], ["O", 0.5657, 0.3032, 0.6334], ["O", 0.253, 0.0206, 0.7142], ["O", 0.6396, 0.1002, 0.6973], ["Si", 0.0907, 0.645, 0.9324], ["O", 0.787, 0.5948, 0.5154], ["O", 0.8525, 0.3668, 0.5532], ["O", 0.8796, 0.3501, 0.9889], ["Si", 0.0195, 0.2791, 0.8814], ["O", 0.8366, 0.1257, 0.6373], ["O", 0.2025, 0.7282, 0.4711], ["O", 0.6456, 0.6556, 0.635], ["O", 0.108, 0.2344, 0.9747], ["O", 0.1092, 0.9891, 0.5384], ["O", 0.6331, 0.9025, 0.6196], ["O", 0.8652, 0.7449, 0.8517], ["Si", 0.2901, 0.7145, 0.5098], ["O", 0.1998, 0.592, 0.7647], ["O", 0.2495, 0.8327, 0.6264], ["O", 0.4185, 0.6681, 0.4994], ["Si", 0.1602, 0.7627, 0.6569], ["Y", 0.7983, 0.6575, 0.7042], ["Si", 0.5473, 0.5974, 0.6011], ["Si", 0.8519, 0.3779, 0.8209], ["O", 0.9431, 0.7585, 0.5317], ["O", 0.258, 0.4973, 0.8338], ["O", 0.5151, 0.3016, 0.7869], ["O", 0.0362, 0.7665, 0.952], ["O", 0.9711, 0.3701, 0.9151], ["O", 0.4934, 0.7212, 0.5833], ["O", 0.8414, 0.3842, 0.4608], ["O", 0.8058, 0.27, 0.7141], ["Y", 0.4378, 0.8723, 0.6262], ["Si", 0.4461, 0.871, 0.9246], ["O", 0.2292, 0.6753, 0.6885], ["O", 0.1216, 0.8732, 0.8763], ["O", 0.3502, 0.9087, 0.4493], ["O", 0.1185, 0.5512, 0.9672], ["O", 0.279, 0.4179, 0.523], ["Y", 0.6243, 0.1301, 0.6248], ["Si", 0.984, 0.0233, 0.5594], ["O", 0.9782, 0.1578, 0.5749], ["O", 0.8663, 0.9355, 0.8045], ["O", 0.0638, 0.7096, 0.6279], ["O", 0.203, 0.6279, 0.5399], ["O", 0.2916, 0.2224, 0.4816], ["O", 0.903, 0.3828, 0.7751], ["Si", 0.4595, 0.3866, 0.649], ["Si", 0.7458, 0.1447, 0.7262], ["Si", 0.2624, 0.6882, 0.7361], ["O", 0.876, 0.9831, 0.5287], ["O", 0.1503, 0.013, 0.955], ["Si", 0.9358, 0.6204, 0.8547], ["O", 0.2826, 0.183, 0.9251], ["O", 0.3591, 0.8461, 0.8844], ["O", 0.0497, 0.1479, 0.9025], ["O", 0.4926, 0.0635, 0.4871], ["Si", 0.1585, 0.9258, 0.728], ["O", 0.2929, 0.2841, 0.8052], ["Si", 0.8361, 0.4042, 0.731], ["Si", 0.8786, 0.8633, 0.5009], ["Y", 0.7152, 0.4145, 0.5174], ["O", 0.782, 0.2473, 0.9211], ["Si", 0.391, 0.2226, 0.7761], ["O", 0.0619, 0.1423, 0.6516], ["Si", 0.1519, 0.1495, 0.9399], ["O", 0.5979, 0.1397, 0.8444], ["O", 0.1357, 0.0826, 0.4518], ["O", 0.2122, 0.6793, 0.9085], ["Si", 0.5077, 0.7724, 0.7331], ["O", 0.9538, 0.3426, 0.6227], ["O", 0.074, 0.4955, 0.4875], ["O", 0.9567, 0.8826, 0.4612], ["O", 0.4567, 0.5128, 0.6235]]}, "definitions": "The barrier for holes is the channel's valence edge less the insulator's, and that for electrons is the insulator's conduction edge less the channel's. By our own rule, the glass's valence edge passes over one filled level for every 20 anions, which in oxides usually puts it 0.2 to 0.7 eV under the highest, and with nitrogen can put it further. Its conduction edge passes over up to as many empty levels that are spread over fewer than ten atoms.", "run_times": ["r²SCAN and HSE06 on the channel's crystal in our DFT code (8 atoms): 46 s on 16 vCPUs (Intel Xeon).", "melt, quench and vibrations of the glass with PET-MAD, 6 runs (114 atoms): 1,018 to 1,078 s each on 4 vCPUs (Intel Xeon).", "r²SCAN relaxation of the glass in our DFT code, 6 runs (114 atoms): 362 to 572 s each on 16 vCPUs (AMD EPYC, Intel Xeon).", "levels of the glass in our DFT code, once with HSE06 and twice with dielectric-dependent PBE0, 6 runs (114 atoms): 192 to 746 s each on 16 vCPUs (AMD EPYC, Intel Xeon).", "melt and quench of the insulator on the channel with PET-MAD, 10 runs (234 atoms): 440 to 1,219 s each on 16 vCPUs (AMD EPYC, Intel Xeon).", "r²SCAN relaxation of the stack in our DFT code, 10 runs (234 atoms): 242 to 496 s each on 16 vCPUs (AMD EPYC, Intel Xeon)."]}